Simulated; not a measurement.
{"formula": "Np3ZrP4", "space_group": "Cmmm", "property": "Bader charges", "method": {"name": "r²SCAN, with Bader's analysis of the density", "program": "our DFT code", "known_error": "In our tests on over 100 crystals, our DFT code's and VASP's mean charges of an element differed by 0.01 e in the median, and by about 0.3 e at most, in perchlorates, where our DFT code's match a calculation with all the electrons."}, "notes": ["A Bader charge is not an oxidation state: in a salt it's usually smaller, and in an alloy it also counts how the atoms share the space.", "Our own script averages the atoms' charges, and gives any maximum of the density on a bond between two like atoms of a non-metal or metalloid to those atoms.", "Electrons between the atoms, as in an electride, count as an atom's unless the density has a maximum there.", "The values leave out spin–orbit coupling.", "The remaining notes are on the crystal's structure and ground state.", "A partly filled 5f shell has several states in r²SCAN, and a calculation can end in one that is up to 0.1 eV per atom above the lowest, with another gap and another ranking of the magnetic orders. In our tests, r²SCAN's volumes for metals with moments on uranium, plutonium or americium ran from 6% too small to 15% too large.", "The ground state's moments on neptunium are the spins alone, without the orbital moments that spin–orbit coupling brings. The real moments on neptunium, and their order, may be quite different, and in many such metals they vanish.", "DFT can miss strong correlation in the 5f bands of neptunium, so the real states at the Fermi level may be quite different.", "r²SCAN can give a metal moments that are too large, or that the real one lacks, and can choose the wrong order."], "caution": "The crystal's structure or ground state is in some doubt; see the notes after the results.", "values": {"mean_charges_e": {"Np": 1.58, "Zr": 1.81, "P": -1.64}, "mean_basin_volumes_Å3": {"Np": 20.8, "Zr": 14.6, "P": 25.3}}, "structure": {"cell": {"a": 7.957, "b": 11.228, "c": 3.989}, "sites": [["Np", "2a", 0, 0, 0], ["Np", "4f", 0.25, 0.25, 0.5], ["Zr", "2b", 0.5, 0, 0], ["P", "4h", 0.2648, 0, 0.5], ["P", "4i", 0, 0.2574, 0]], "relaxed_in": "r²SCAN", "starting_structure": "a calculated one from the Alexandria database"}, "ground_state": {"method": "r²SCAN", "program": "our DFT code", "energy_above_hull_meV_per_atom": 0, "magnetic_order": "ferromagnetic", "kind_of_order_is_decided_in_this_method": false}, "notes_on_the_results": {"notes": ["The remaining notes are on the crystal's structure and ground state.", "The magnetic order is undecided, since an order that lay near or below parallel spins in rougher runs has no final run on this structure.", "Relaxing the crystal in its magnetic order failed or led to another order, so its structure is not its own minimum.", "A distortion to a lower symmetry strains the crystal by up to 0.4%, which is averaged out in the structure that is given."]}, "run_times": {"this_property": ["Our DFT code, r²SCAN single point with Bader charges (16 atoms, 300 k-points, spin-polarised): 16 min on 16 vCPUs (AMD EPYC)."]}}